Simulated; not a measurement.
{"formula": "Ba2YInSe5", "space_group": "Cmc2_1", "property": "relaxed structure and ground state", "method": {"name": "SCAN", "program": "VASP 6.6.1", "in_general": "The crystal is relaxed with density functional theory in VASP, a plane-wave PAW code, using SCAN, a meta-GGA functional, with spin. DFT starts from a learned potential's guess (PET-MAD or PET-OMat) where that lies near the starting structure, and from the starting structure too where the guess goes far. A few collinear magnetic orders are tried wherever a moment survives, and the relaxation keeps the starting symmetry unless such an order lowers it. All this is at 0 K, for perfectly ordered crystals, without zero-point energy, spin–orbit coupling, a Hubbard U or long-range dispersion forces. VASP gives the energies, forces and stresses, and our own optimiser moves the atoms and the cell, with the stress corrected for the finite cutoff."}, "values": {"volume_Å3_per_atom": 30.24, "density_g_per_cm3": 5.33, "formation_energy_eV_per_atom": -1.885, "band_gap_eV": 1.56, "least_direct_gap_eV": 1.56, "magnetic_order": "none"}, "structure": {"cell": {"a": 4.28, "b": 18.962, "c": 13.414}, "sites": [["Ba", "4a", 0, 0.1178, 0], ["Ba", "4a", 0, 0.1322, 0.3665], ["Y", "4a", 0, 0.2101, 0.6625], ["In", "4a", 0, 0.4468, 0.2458], ["Se", "4a", 0, 0.0501, 0.6331], ["Se", "4a", 0, 0.2913, 0.0233], ["Se", "4a", 0, 0.3126, 0.3108], ["Se", "4a", 0, 0.3551, 0.6804], ["Se", "4a", 0, 0.4954, 0.9151]], "relaxed_in": "SCAN", "starting_structure": "a measured one from the Crystallography Open Database", "before_relaxation": {"space_group": "Cmc2_1", "cell": {"a": 4.252, "b": 18.74, "c": 13.271}, "sites": [["Ba", "4a", 0, 0.1171, 0], ["Ba", "4a", 0, 0.1325, 0.3682], ["Y", "4a", 0, 0.211, 0.6635], ["In", "4a", 0, 0.4481, 0.2447], ["Se", "4a", 0, 0.0502, 0.6319], ["Se", "4a", 0, 0.291, 0.0235], ["Se", "4a", 0, 0.313, 0.3119], ["Se", "4a", 0, 0.357, 0.6816], ["Se", "4a", 0, 0.4951, 0.9156]]}}, "measured": ["Measured at 153 K: a = 4.252 Å, b = 18.740 Å and c = 13.271 Å (Yin et al., Inorganic Chemistry, 2012; COD 4329518). The relaxed volume is 3.0% larger. In the measured cell, the relaxed fractional coordinates put every atom within 0.04 Å of its measured place."], "notes_on_the_results": {"notes": ["Relaxed Ba₂YInSe₅: space group Cmc2_1, 18 atoms in the primitive cell, 30.24 Å³ per atom, 5.33 g/cm³", "Neighbours: Ba1 and Ba2 have 8 Se at 3.27 to 3.90 Å [more Se from 4.66 Å]. Y has 6 Se at 2.76 to 3.06 Å [YSe₆ octahedron, uneven bonds, angles 84 to 98°]. In has 4 Se (1 at 2.52, 2 at 2.62 and 1 at 2.69 Å) [InSe₄, with angles of 97, 102, 109 and 121°]. Se1 has 2 In at 2.62 Å (109° apart), 1 Y at 3.06 Å and 2 Ba at 3.65 and 3.90 Å. Se2 has 2 Y at 2.84 Å (98° apart) and 3 Ba (1 at 3.30 and 2 at 3.33 Å). Se3 has 1 In at 2.69 Å, 2 Y at 2.95 Å and 3 Ba (1 at 3.50 and 2 at 3.57 Å). Se4 has 1 Y at 2.76 Å and 4 Ba (2 at 3.27 and 2 at 3.30 Å). Se5 has 1 In at 2.52 Å and 4 Ba (2 at 3.30 and 2 at 3.36 Å). The shortest Y–In distance is 3.83 Å.", "Formation energy: −1.885 eV per atom, from bcc Ba (space group Im-3m), hcp Y (space group P6_3/mmc, ferromagnetic in SCAN, unlike the real metal), tetragonal In (space group I4/mmm) and trigonal Se (space group P3_121).", "Magnetism: no moments survive from a start with parallel spins.", "Band gap (SCAN): 1.56 eV, direct, at Γ."]}, "run_times": {"this_calculation": ["VASP, SCAN single point (18 atoms, 10 k-points, spin-polarised, light settings): 11 min on 4 vCPUs (Intel Xeon).", "VASP, SCAN single point (18 atoms, 81 k-points): 10 min on 16 vCPUs (AMD EPYC).", "The learned potential PET-OMat, finite-difference Hessian to precondition DFT's relaxation (18 atoms): 9 s on 4 vCPUs (AMD EPYC).", "VASP, SCAN relaxation (18 atoms, 10 k-points, 4 steps): 10 min on 16 vCPUs (Intel Xeon).", "VASP, SCAN single point with band energies (18 atoms, 20 k-points, bands at 59 k-points): 16 min on 16 vCPUs (AMD EPYC).", "Together these used 11 vCPU-hours."]}}